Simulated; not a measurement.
{"formula": "SrPdP", "space_group": "P6_3/mmc", "property": "surface energy and work function", "of": {"face": "(0 0 0 1)", "termination": "half a plane of Sr, with PdP at 2.23 Å beneath it as cut"}, "method": {"name": "r²SCAN on a slab", "program": "dft", "known_error": "In our r²SCAN tests, work functions were 0.2 eV too low on average and up to 0.7 (37 faces of 16 crystals), and five elements' mean surface energies within 21% of measurement; compounds' are untested."}, "notes": ["Those differ slightly, which adds to the error of any difference between the runs, and can by itself fail a check.", "The surface stress is rough: in our test on one face of a metal, it went from 0.8 to 1.9 N/m with the mesh and the thickness.", "The cut leaves half of one plane on each side, and a face that ends in a whole plane can have very different values.", "The cut breaks 20.3 Sr–P (3.27 Å) and 20.3 Sr–Pd (3.27 Å) bonds per nm², for the two new faces together.", "The slab is bare and stoichiometric. A learned potential (PET-OMat) chose its cut and starting positions, from which r²SCAN relaxed it. A reconstruction may have been missed, and no other thickness was tried."], "values": {"surface_energy_J_per_m2": 1.23, "work_function_eV": 1.71, "tensile_surface_stress_averaged_over_directions_N_per_m": 0.0, "outer_atoms_move_out_from_slab_middle_A": {"Sr": -0.37}}, "structure": {"cell": {"a": 4.135, "c": 8.932}, "sites": [["Sr", "2a", 0, 0, 0], ["Pd", "2c", "1/3", "2/3", 0.25], ["P", "2d", "1/3", "2/3", 0.75]], "relaxed_in": "r²SCAN", "starting_structure": "a calculated one from the Materials Cloud three-dimensional crystals database, as copied in the data set Massive Atomic Diversity", "slab": {"atoms": 24, "thickness_A": 17.9, "surface_cell": {"a": 4.14, "b": 7.16, "gamma": 90.0}}}, "ground_state": {"method": "r²SCAN", "program": "dft", "energy_above_hull_meV_per_atom": 0, "magnetic_order": "none"}, "run_times": {"this_property": ["The learned potential PET-OMat, first guess at the structure, which DFT may not use (6 atoms): 8 s on 4 vCPUs (AMD EPYC).", "The learned potential PET-OMat, screening and relaxations of candidate slabs, 3 runs (at most 112 atoms): from 23 s (1 face) to 3.6 min (13 faces) on 16 vCPUs (AMD EPYC), summing to 4.6 min.", "r²SCAN relaxation in a fixed cell, 4 runs (cell with vacuum, 5 steps): from 28 s to 55 s (both of those: 24 atoms, 45 k-points) on 16 vCPUs (AMD EPYC), summing to 2.6 min.", "r²SCAN single point, 4 runs: from 31 s (12 atoms, 896 k-points) to 65 s (24 atoms, 98 k-points, cell with vacuum) on 16 vCPUs (AMD EPYC), summing to 3.0 min.", "r²SCAN single point, 2 runs (6 atoms): 52 s (1,862 k-points) and 73 s (1,680 k-points) on 4 vCPUs (AMD EPYC).", "r²SCAN single point (24 atoms, 112 k-points, cell with vacuum): 58 s on 16 vCPUs (AMD EPYC).", "Together these used 3.1 vCPU-hours.", "These runs were for 4 cuts of its faces together."]}}